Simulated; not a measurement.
{"formula": "YFeNiGe2", "space_group": "I-4m2", "property": "plasma frequency and Fermi velocity", "method": {"name": "r²SCAN", "program": "The DFT code and BoltzTraP2 26.3.1", "known_error": "In our tests on 28 metals, its plasma frequencies missed the measured ones by 13% in the median and were mostly too high, most of all in the magnets Fe and FeSn, at 1.7 and 2.6 times the measured."}, "notes": ["BoltzTraP2 interpolated the bands from 552 irreducible k-points. The sums over the Fermi surface are at 300 K, without spin–orbit coupling. The plasma frequency is Drude's, unscreened. All electrons are taken to have one mean free path λ, which isn't calculated. Correlations that make electrons heavier are left out.", "These are the figures of the magnetic order that is given, and can change much with that order.", "The remaining notes are on the crystal's structure and ground state.", "r²SCAN puts the magnetic metals Cr, Fe and Co too low in energy beside many of their compounds, so one that has been made can seem unstable, most of all where that element is among its competing phases.", "r²SCAN can give a metal moments that are too large, or that the real one lacks, and can choose the wrong order."], "structure": {"cell": {"a": 4.052, "c": 9.943}, "sites": [["Y", "2a", 0, 0, 0], ["Fe", "2c", 0, 0.5, 0.25], ["Ni", "2d", 0, 0.5, 0.75], ["Ge", "4e", 0, 0, 0.3719]], "relaxed_in": "r²SCAN", "starting_structure": "a calculated one from the Open Quantum Materials Database"}, "values": {"plasma_frequency_eV": 2.5, "rms_fermi_velocity_1e5_m_per_s": 2.56, "resistivity_times_mean_free_path_1e-16_ohm_m2": 20.8, "lowest_plasma_frequency_eV": 2.28, "highest_plasma_frequency_eV": 2.6, "resistivity_times_mean_free_path_along_best_axis_1e-16_ohm_m2": 19.0, "resistivity_times_mean_free_path_along_worst_axis_1e-16_ohm_m2": 25.8}, "ground_state": {"method": "r²SCAN", "program": "dft", "energy_above_hull_meV_per_atom": 29, "magnetic_order": "antiferromagnetic"}, "notes_on_the_results": {"notes": ["The plasma frequency is 2.60 eV in the ab plane and 2.28 along c, with a root mean square of 2.50. On their own k-mesh, these sums have 0.59 states per eV and atom at the Fermi level.", "The resistivity times λ is 19.0 × 10⁻¹⁶ Ω m² in the ab plane and 25.8 along c, with a harmonic mean of 20.8."]}, "run_times": {"this_property": ["r²SCAN single point with band energies, 5 runs (10 atoms, 560 k-points, spin-polarised): from 26 s (bands at 84 k-points) to 79 s (bands at 320 k-points) on 16 vCPUs (AMD EPYC), summing to 4.2 min.", "BoltzTraP2, band interpolation and Boltzmann transport, 3 runs (10 atoms, 10 bands): from 4 s (84 irreducible k-points) to 5 s (552 irreducible k-points) on 4 vCPUs (AMD EPYC), summing to 13 s.", "Together these used 69 vCPU-minutes."]}}